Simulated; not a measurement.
{"formula": "TiNb2O7", "space_group": "Cm", "property": "band gap", "method": {"name": "HSE06, without phonons or spin–orbit coupling, but for the values that name the coupling", "program": "dft", "known_error": "In our tests on 25 oxides of early transition metals to which it gave 2 to 4 eV, HSE06 missed the measured gap, mostly an edge of absorption, by 0.4 eV on average, and was usually too wide."}, "notes": ["HSE06's band edges were sought on its k-mesh, at points where the ground state's bands lie at or near their edges, and where its own levels pointed to a narrower gap. So a place that symmetry doesn't fix is usually taken from those bands, and is only rough.", "Coordinates of k are in the reciprocal axes of the conventional cell."], "values": {"band_gap_eV": 3.54, "gap_type": "indirect", "valence_top_at": "zone-boundary point k = (0.5, 0.5, −0.5)", "conduction_bottom_at": "Γ", "least_direct_gap_eV": 3.8, "least_direct_gap_at": "near k = (0.25, 0, 0.11)", "band_gap_with_spin_orbit_eV": 3.54}, "structure": {"cell": {"a": 20.558, "b": 3.809, "c": 11.908, "beta": 120.61}, "sites": [["Ti", "2a", 0, 0, 0], ["Ti", "2a", 0.2161, 0, 0.728], ["Ti", "2a", 0.5937, 0, 0.725], ["Nb", "2a", 0.1106, 0, 0.3647], ["Nb", "2a", 0.1772, 0, 0.9891], ["Nb", "2a", 0.2931, 0, 0.3643], ["Nb", "2a", 0.3684, 0, 0.9897], ["Nb", "2a", 0.4126, 0, 0.7351], ["Nb", "2a", 0.4772, 0, 0.3646], ["O", "2a", 0.0013, 0, 0.3614], ["O", "2a", 0.0431, 0, 0.1683], ["O", "2a", 0.0839, 0, 0.9817], ["O", "2a", 0.1198, 0, 0.7646], ["O", "2a", 0.1669, 0, 0.5494], ["O", "2a", 0.193, 0, 0.3443], ["O", "2a", 0.2432, 0, 0.163], ["O", "2a", 0.2675, 0, 0.9433], ["O", "2a", 0.3165, 0, 0.7797], ["O", "2a", 0.3437, 0, 0.5578], ["O", "2a", 0.3922, 0, 0.3744], ["O", "2a", 0.4184, 0, 0.17], ["O", "2a", 0.4667, 0, 0.9569], ["O", "2a", 0.5035, 0, 0.7405], ["O", "2a", 0.5424, 0, 0.5525], ["O", "2a", 0.5832, 0, 0.3574], ["O", "2a", 0.6654, 0, 0.9398], ["O", "2a", 0.6946, 0, 0.7358], ["O", "2a", 0.7924, 0, 0.356], ["O", "2a", 0.8907, 0, 0.9834], ["O", "2a", 0.9214, 0, 0.7829]], "relaxed_in": "r²SCAN", "starting_structure": "a calculated one from the Materials Project"}, "ground_state": {"method": "r²SCAN", "program": "dft", "energy_above_hull_meV_per_atom": 9, "band_gap_eV": 2.52, "magnetic_order": "none"}, "notes_on_the_results": {"notes": ["Spin–orbit coupling doesn't change the gap in r²SCAN on this structure, and so is taken not to change HSE06's."]}, "run_times": {"this_property": ["HSE06 single point with band energies (30 atoms, 24 k-points, bands at 4 k-points): 1.7 min on 16 vCPUs (AMD EPYC).", "r²SCAN+SOC single point with band energies (30 atoms, 24 k-points, with a search for the band edges over many further k-points): 2.0 min on 16 vCPUs (AMD EPYC).", "Together these used 59 vCPU-minutes.", "Of these, the runs added for a study of the band edges with spin–orbit coupling (methods run: r²SCAN+SOC) used 31 vCPU-minutes.", "A calculation may also rest on runs that weren't added for it."]}}